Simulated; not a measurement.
{"formula": "CsSmS2", "space_group": "R-3m", "property": "large polarons", "method": {"name": "r²SCAN+rVV10, by Fröhlich's model and Feynman's solution of it, from the band masses, the Born charges and the vibrations at Γ, with the response to a field in r²SCAN", "program": "our DFT code", "known_error": "In our tests on six simple semiconductors and halides, the electrons' coupling lay within 20% of the value that follows from measurements in five (listed by Devreese, arXiv:cond-mat/0004497) and was half of it in CuCl (whose measured phonon we took from memory), and holes, edges of d or f bands and compounds of Pb, Bi or Po weren't tested; none of those tests used our PAW files with 4f in the core."}, "notes": ["With 4f held in the core, the band edges are those of the other electrons, and the real crystal may have a 4f level between them.", "Masses are in electron masses, at the polar phonons' energy from each band edge, and α is the Fröhlich coupling. The model leaves out short-range forces, which can trap a carrier whatever its α.", "Here k is in the reciprocal vectors of the cell that is given.", "The remaining notes are on the crystal's structure and ground state.", "Sm is calculated as trivalent, with its 4f electrons held in the core, so their moment and levels are left out. Its PAW file is pslibrary's, regenerated with an added f projector that was set by agreement with VASP.", "Sm's empty 4f level may really lie below the conduction band, and narrow the gap.", "The gap in r²SCAN+rVV10 is usually too narrow, unless a real 4f level lies inside it."], "values": {"electron_frohlich_coupling": 1.94, "electron_polaron_binding_meV": 65, "electron_polaron_mass_m_e": 0.73, "hole_frohlich_coupling": 2.51, "hole_polaron_binding_meV": 84, "hole_polaron_mass_m_e": 1.5, "mean_longitudinal_polar_phonon_meV": 33}, "structure": {"cell": {"a": 4.146, "c": 24.129}, "sites": [["Cs", "3a", 0, 0, 0], ["Sm", "3b", 0, 0, 0.5], ["S", "6c", 0, 0, 0.2288]], "relaxed_in": "r²SCAN+rVV10", "starting_structure": "a calculated one from the Materials Project"}, "ground_state": {"method": "r²SCAN+rVV10", "program": "our DFT code", "energy_above_hull_meV_per_atom": 0, "magnetic_order_without_4f_moments": "none"}, "notes_on_the_results": {"notes": ["ε∞ is 4.68 and ε₀ is 12.2, and 1/ε∞ − 1/ε₀, as a mean over directions, is 0.131. The longitudinal polar modes that screen most lie between 27 and 35 meV.", "Electrons, at the zone-boundary point k = (0, 0.5, 1): the conductivity mass is 0.48, and α uses ⟨√m⟩² = 0.53. Summed over the polar modes, α is 1.94, and with a mean phonon of 33 meV the length √(ħ/2mω) is 14.8 Å. The polaron is bound by 65.4 meV, and its mass is 0.73. With the band's anisotropy, the coupling is taken to add to the polaron's mass as α = 2.17 would in a round band. By direction and band, the masses run from about 0.31 to 1.4 or more, so one mass stands for them only roughly.", "Holes, at Γ: the conductivity mass is 0.82, and α uses ⟨√m⟩² = 0.88, over 2 bands. Summed over the polar modes, α is 2.51, and with a mean phonon of 32 meV the length √(ħ/2mω) is 11.6 Å. The polaron is bound by 84.4 meV, and its mass is 1.5. With the band's anisotropy, the coupling is taken to add to the polaron's mass as α = 2.93 would in a round band. The bands' mixing, which is left out, would make the polaron heavier. By direction and band, the masses run from about 0.27 to 2.8 or more, so one mass stands for them only roughly."]}, "run_times": {"this_property": ["Our DFT code, r²SCAN+rVV10 finite-difference Γ-point phonons with their ground state (4 atoms, 196 k-points): 78 s on 16 vCPUs (AMD EPYC).", "Our DFT code, r²SCAN DFPT permittivity and Born charges with their ground state (4 atoms, 196 k-points, 256-point k-mesh for the field's response in a reduced basis, 672-point k-mesh for the sum of the electric susceptibility): 98 s on 4 vCPUs (AMD EPYC).", "Our DFT code, r²SCAN+rVV10 single point with band energies, 2 runs (4 atoms, 100 k-points): 7 s (bands at 98 k-points) and 7 s (bands at 56 k-points) on 4 vCPUs (AMD EPYC).", "Together these used 28 vCPU-minutes."]}}